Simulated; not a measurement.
{"formula": "Ba2PdAuAl6", "space_group": "R-3m", "property": "Mössbauer parameters", "of": {"nucleus": "197Au"}, "method": {"name": "r²SCAN", "program": "dft", "known_error": "Those of linear gold(I) were 11 to 38% too small, and those of square-planar gold(III) up to 1.9 mm/s off, most of all where the measured one is near zero."}, "notes": ["Spin–orbit coupling is left out, which can move the gradients at and beside Au. In our tests it moved some heavy elements' by next to nothing, and Bi's in Bi₂Se₃ by over half.", "The line was fitted to shifts from −1.47 to +2.45 mm/s, so one outside that range may be further off."], "values": {"sites": {"Au": {"isomer_shift_mm_per_s": null, "quadrupole_splitting_mm_per_s": -0.21, "Vzz_1e21_V_per_m2": -1.94, "asymmetry": 0, "Vzz_axis": "along c"}}}, "structure": {"cell": {"a": 6.654, "c": 18.16}, "sites": [["Ba", "6c", 0, 0, 0.202], ["Pd", "3a", 0, 0, 0], ["Au", "3b", 0, 0, 0.5], ["Al", "18h", 0.1312, 0.8688, 0.6212]], "relaxed_in": "r²SCAN", "starting_structure": "a calculated one from the Alexandria database"}, "ground_state": {"method": "r²SCAN", "program": "dft", "energy_above_hull_meV_per_atom": 40, "magnetic_order": "none"}, "notes_on_the_results": {"notes": ["The parameters are for atoms at rest. Velocities are for the γ ray of 77.3 keV. The splitting has the sign of eQVzz, for the ground level's tabulated quadrupole moment Q of +547 mb (Stone, IAEA, INDC(NDS)-0833, 2021).", "At Au the isomer shift comes out as +3.62 mm/s.", "At Au, a coarser mesh of k-points changes the quadrupole splitting by 0.01 mm/s.", "By Löwdin's projections in the DFT code, Au's d orbitals hold 9.53 electrons, and dxy + dx²−y² − (dxz + dyz)/2 − dz² is +0.08, with z along the axis of Vzz. These counts move charge from anions to cations, so they compare only between sites with like neighbours, and to about 0.03 electron. A positive imbalance makes Vzz more positive, but uneven p orbitals, which aren't counted, often outweigh it.", "The isomer shift is against a source in Pt, from the density at the nucleus by a straight line that is fitted to the measured shifts of 12 sites. It misses those by nearly a fifth of their range, so the shift isn't given as a value."]}, "run_times": {"this_property": ["r²SCAN single point with electric field gradients (10 atoms, 2,000 k-points): 48 s on 4 vCPUs (Intel Xeon).", "r²SCAN single point with electric field gradients on a coarser k-mesh as a check (10 atoms, 1,024 k-points): 50 s on 4 vCPUs (Intel Xeon).", "r²SCAN single point (10 atoms, 432 k-points): 20 s on 4 vCPUs (AMD EPYC).", "Together these used 7.9 vCPU-minutes."]}}